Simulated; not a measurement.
{"material": "amorphous N₅₂Si₄₈ at 2.982 g/cm³", "nominal_atomic_percent": {"N": 52.0, "Si": 48.0}, "how_its_cells_were_made": "Learned potentials (NEPs) cooled 6 melts of about 100 atoms (starting temperature 4300 to 4800 K) at 7.7 to 480 K/ps, at the stated density. Of several coolings of each, the amorphous one of lowest energy was annealed by the learned potential PET-MAD. The amorphous ones were 6 from NEP89. VASP, in r²SCAN+rVV10 without spin, then relaxed each glass's atoms at 0 K. Springs hindered gas molecules from forming while it was hot. The density is an input. So fast a quench leaves far more dangling bonds than a real film has, and the composition may really crystallise or unmix.", "cell": "Number 4 of 6. One cell's values scatter about the glass's.", "atoms_in_the_cell": {"N": 52, "Si": 48}, "structure": {"method": "A learned potential's quench, last relaxed in r²SCAN+rVV10 by our DFT code.", "cubic_cell_side_angstrom": 10.496, "positions_angstrom": {"N": [[4.69, 7.24, 8.14], [2.48, 7.69, 4.4], [4.58, 6.45, 5.58], [4.67, 4.52, 0.46], [10.46, 8.9, 3.36], [0.27, 3.29, 5.04], [6.16, 1.21, 0.44], [9.99, 4.36, 9.99], [0.29, 7.29, 9.01], [10.46, 6.63, 1.25], [9.96, 5.63, 6.94], [7.12, 0.68, 3.59], [8.47, 4.71, 5.06], [10.48, 8.18, 6.15], [0.05, 3.92, 2.19], [5.26, 4.61, 7.53], [2.35, 5.63, 2.5], [7.94, 4.09, 7.74], [0.35, 9.46, 0.66], [2.17, 6.59, 7.08], [0.16, 6.05, 4.14], [6.56, 2.93, 5.16], [8.63, 1.8, 9.24], [6.04, 2.01, 8.24], [2.1, 3.36, 0.32], [2.33, 2.92, 3.41], [4.65, 9.34, 4.23], [6.17, 0.44, 5.9], [7.04, 3.82, 10.01], [4.71, 4.49, 3.6], [8.3, 7.29, 4.07], [5.6, 9.59, 1.63], [2.89, 5.81, 9.77], [4.67, 1.61, 3.73], [0.31, 1.61, 0.18], [8.67, 1.99, 6.09], [2.48, 9.57, 6.43], [2.3, 0.02, 3.81], [8.41, 6.32, 9.37], [7.85, 8.01, 1.23], [0.2, 0.38, 5.54], [5.75, 7.16, 3.04], [7.16, 6.54, 6.74], [6.67, 3.04, 2.28], [7.2, 5.66, 1.4], [3.25, 1.04, 1.38], [2.52, 8.5, 9.42], [0.33, 10.08, 8.39], [0.09, 1.2, 2.84], [0.52, 2.14, 7.76], [3.19, 3.28, 8.38], [8.39, 0.35, 1.32]], "Si": [[10.07, 0.46, 1.31], [5.65, 3.07, 3.71], [3.94, 3.59, 6.75], [7.23, 6.82, 0.06], [7.51, 6.13, 5.07], [6.28, 3.67, 8.47], [2.21, 1.64, 0.13], [0.5, 6.93, 7.3], [10.19, 1.15, 8.92], [7.4, 1.35, 5.16], [0.84, 8.86, 9.54], [7.13, 1.39, 1.95], [0.61, 8.22, 1.83], [4.78, 8.49, 2.7], [3.29, 4.16, 9.85], [9.98, 7.68, 4.49], [2.98, 4.54, 3.81], [3.02, 7.01, 8.56], [0.59, 5.55, 2.49], [2.86, 6.33, 5.45], [5.66, 8.12, 9.29], [3.91, 9.58, 9.43], [6.32, 4.22, 1.02], [7.54, 9.39, 8.84], [7.86, 3.51, 6.05], [4.7, 0.29, 0.71], [0.62, 2.8, 3.38], [7.29, 9.54, 0.72], [3.98, 6.15, 0.64], [0.6, 10.45, 3.91], [0.73, 9.68, 6.67], [5.13, 1.49, 6.84], [3.44, 0.11, 7.45], [10.38, 1.97, 6.13], [10.12, 4.9, 5.31], [0.45, 3.43, 0.56], [5.45, 6.24, 7.02], [8.59, 3.52, 9.35], [8.37, 5.83, 7.72], [2.24, 1.85, 8.29], [5.45, 5.94, 4.2], [2.68, 7.43, 2.64], [3.11, 1.41, 3.11], [7.4, 7.02, 2.54], [5.57, 0.23, 4.3], [3.03, 9.27, 4.8], [9.99, 6.17, 10.1], [6.97, 1.03, 9.32]]}}, "density": {"method": "It's an input.", "g_per_cm3": 2.98}, "pressure": {"method": "The static pressure at that density, in r²SCAN+rVV10 by our DFT code.", "known_error": "It was within 1.5 GPa of VASP's in 19 films. It depends on the quench, and isn't a prediction of a deposited film's stress.", "gpa": 1.4}, "thermal_conductivity": {"method": "Calculated by the harmonic theory of Allen and Feldman, in r²SCAN+rVV10 without spin, by our plane-wave PAW DFT code. That relaxed the cell's atoms again at its volume, to 0.003 eV/Å, and found its force constants by perturbation theory, at 500 eV and the k-point (¼, ¼, ¼). They were interpolated to 4×4×4 wavevectors, with the long-ranged forces of the Born charges. A mode's diffusivity sums its couplings to the others by the heat flux, and we gave that sum's delta function a Gaussian's standard deviation of 1.8 meV, which is four spacings of the lower half of the modes. The modes have Bose–Einstein statistics, and the structure is frozen at every temperature. Anharmonicity, the long free paths of sound waves, any electrons' heat and a film's interfaces are left out.", "known_error": "It failed its check, and can read far too low. For 17 films of silicon nitride, silicon and carbon at room temperature, it gave a median 0.7 of the measured value, and 0.4 to 1.0 for eight in ten. It told them apart no better than one constant does. Hydrogenated silicon came out at a third of the measured value, and a bulk diamond-like carbon at under a tenth. Three carbon films read 0.8 to 1.5 at room temperature, and 0.4 to 0.9 at 100 K.", "cautions": ["Some of these results are doubtful; see the notes after them."], "at_300_k_w_per_m_k": 1.28, "along_x_y_and_z_at_300_k_w_per_m_k": [1.19, 1.34, 1.31], "by_temperature_w_per_m_k": {"100 K": 0.471, "150 K": 0.764, "200 K": 0.988, "250 K": 1.15, "300 K": 1.28, "400 K": 1.44, "500 K": 1.54, "600 K": 1.6}, "notes_on_the_results": {"cautions": ["In this cell, halving or doubling the Gaussian changes the value at 100 K by 17%."]}}, "dielectric_response": {"method": "Perturbation theory in r²SCAN+rVV10 by our DFT code, on a shifted 2×2×2 mesh, with the ions' part from the harmonic modes at Γ. One soft mode can dominate that part in a cell.", "known_error": "These weren't checked against measurements, and defect levels in a quenched cell's gap can inflate them. In 16 cells the electronic constant was a median 7% above that of a method in VASP, and the static one 11%.", "electronic_dielectric_constant": 5.27, "static_dielectric_constant": 9.57, "mean_born_charges_e": {"N": -2.63, "Si": 2.85}}, "run_times": ["r²SCAN+rVV10 relaxation, perturbation theory with a field and Allen–Feldman sums in our DFT code (100 atoms): 554 s on 16 vCPUs (AMD EPYC)."]}